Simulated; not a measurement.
{"formula": "Ca2CrNbO6", "space_group": "I4/m", "property": "magnetocrystalline anisotropy and orbital moments", "method": {"name": "r²SCAN with spin–orbit coupling, in the projected form, by second variation", "program": "dft", "known_error": "On insulators with first-row d³ or high-spin d⁵ ions in our tests, it missed the measured anisotropy by up to 0.35 meV per magnetic atom. On eight of those in the DFT code, second variation missed by up to 0.13 meV, which was half of that crystal's measured value, and gave the wrong sign for one with a tiny anisotropy. r²SCAN has no unique form for spins that can tilt. On 60 random magnets with small cells, in the DFT code but with older PAW data and coarser k-meshes, the spin–orbit part in its multicollinear form, which we trust less, differed from the projected form's by a median of 21%, and had the other sign for 6. In the projected form, second variation came within 10% of self-consistent runs for 56 of the 58 of those that had both."}, "notes": ["Spin–orbit coupling is added to the collinear state by second variation. In r²SCAN the spin moments within atomic spheres are Cr ±2.32 μB. This calculation leaves out the U, so its moments and gap differ from the ground state's. Without spin–orbit coupling, and on a rough k-mesh, the gap is about 2.0 eV.", "The anisotropy is for 0 K, and includes the dipolar energy. We haven't tested the orbital moments against measurements.", "The remaining notes are on the crystal's structure and ground state.", "In our tests on oxides, the gap in r²SCAN with a U missed measured ones by 0.5 eV on average, and was about as often too wide as too narrow.", "r²SCAN+U can choose the wrong magnetic order, or give one to a crystal that really has none."], "caution": "Some of these results are doubtful; see the notes after them.", "values": {"anisotropy_constant_MJ_per_m3": -0.031, "anisotropy_energy_meV_per_magnetic_atom": -0.022, "easy_plane_at_right_angles_to": "c", "direction_is_clear_of_the_known_error": false, "orbital_moments_μB": {"spins along c": {"Cr": -0.026}, "spins along a": {"Cr": -0.025}}}, "structure": {"cell": {"a": 5.422, "c": 7.849}, "sites": [["Ca", "4d", 0, 0.5, 0.25], ["Cr", "2a", 0, 0, 0], ["Nb", "2b", 0, 0, 0.5], ["O", "4e", 0, 0, 0.2493], ["O", "8h", 0.1882, 0.3115, 0]], "relaxed_in": "r²SCAN+U (U = 1 eV on Cr)", "starting_structure": "a calculated one from the Open Quantum Materials Database"}, "ground_state": {"method": "r²SCAN+U", "program": "dft", "energy_above_hull_meV_per_atom": 27, "magnetic_order": "antiferromagnetic"}, "notes_on_the_results": {"notes": ["In the calculated order, spins are parallel out to 5.42 Å, and opposed in all of the Cr–Cr pairs at 5.49 Å and in none at 7.67 Å. The real crystal's pattern can be another.", "The spins come out lying in the plane at right angles to c. Along c they cost 0.0221 meV per magnetic atom more, so K = −0.0307 MJ/m³, to within about 0.0005 from the k-points and their smearing. K is less than semilocal functionals usually miss by in an insulator, so which direction is easier isn't settled.", "In meV per magnetic atom, the energy along a less that along c is made of −0.0080 from spin–orbit coupling in second variation and −0.0141 from the dipolar fields between the atoms (without a sample's shape). Half the change in each element's spin–orbit energy is Ca −0.0003, Cr −0.0007, Nb −0.0061, O −0.0010. That splits what two elements cause together equally between them, and would add up to the first part if second order were exact.", "Orbital moments are means over a site's atoms, projected on orthogonalised (Löwdin) atomic orbitals, in second variation, and positive where parallel to the atom's spin.", "The dipolar part is summed over the spin density of the run without spin–orbit coupling. It leaves out each atom's field on itself, taking an atom to be all the points that lie nearest to it. With touching spheres as the atoms, it would be −0.0146 meV per magnetic atom, in place of −0.0141.", "In its projected form, r²SCAN sees the spin density only along the direction that is being tested, so a tilt of the spins away from that direction has no exchange field.", "The finest k-mesh has 432 points, with a smearing of 0.05 eV. The directions are compared by their free energies at that smearing. The PAW data and the cutoff, of 594 eV, are the defaults of the DFT code.", "The remaining notes are on the crystal's structure and ground state.", "The crystal lies 27 meV per atom above another structure of this formula, one from our own calculations in space group P2_1/c."]}, "run_times": {"this_property": ["r²SCAN single point (20 atoms, 54 k-points, spin-polarised): 20 s on 4 vCPUs (Intel Xeon).", "NumPy and SciPy, dipolar sum over the spin density: 17 s on 4 vCPUs (Intel Xeon).", "r²SCAN single point with force-theorem magnetic anisotropy, continued from the converged state (20 atoms, 54 k-points, 432-point k-mesh for the non-self-consistent bands, spin-polarised): 3.1 min on 4 vCPUs (Intel Xeon).", "Together these used 15 vCPU-minutes."]}}